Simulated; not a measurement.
{"formula": "K3(B12H12)I", "space_group": "R-3m", "property": "effective masses", "method": {"name": "r²SCAN without spin–orbit coupling or phonons, as the bare bands' conductivity masses, averaged over each edge's carriers at 300 K", "program": "The DFT code and BoltzTraP2 26.3.1", "known_error": "In our tests against HSE06 with spin–orbit coupling, r²SCAN's mean masses were 8% off for the electrons of 12 semiconductors and 13% off for the holes of nine, which were mostly too light."}, "notes": ["A carrier's mass is the harmonic mean over directions.", "The distance to the next band is the least at one k-point, among the states within 0.1 eV of the edge.", "Spin–orbit coupling on its heavy atoms can change the masses markedly.", "Coordinates of k are in the reciprocal axes of the conventional cell.", "The remaining notes are on the crystal's structure and ground state.", "The gap in r²SCAN is typically 20 to 30% too narrow, by our tests.", "With spin–orbit coupling a gap in r²SCAN is usually too narrow, so it needn't be nearer the real one than the gap without."], "caution": "Some of these results are doubtful; see the notes after them.", "structure": {"cell": {"a": 10.193, "c": 11.193}, "sites": [["K", "9d", 0.5, 0, 0.5], ["B", "18h", 0.0579, 0.9421, 0.3801], ["B", "18h", 0.0939, 0.9061, 0.5285], ["H", "18h", 0.0989, 0.9011, 0.2951], ["H", "18h", 0.1605, 0.8395, 0.55], ["I", "3a", 0, 0, 0]], "relaxed_in": "r²SCAN", "starting_structure": "a measured one from the Crystallography Open Database"}, "values": {"electron_mass_mₑ": 0.44, "electron_masses_by_direction_mₑ": {"in the ab plane": 0.41, "along c": 0.53}, "electron_density_of_states_mass_mₑ": 0.44, "effective_density_of_conduction_states_at_300_K_per_cm3": 7.2e+18, "conduction_bottom_at": "Γ", "distance_to_the_next_conduction_band_eV": 0.68, "hole_mass_mₑ": 2.8, "hole_masses_by_direction_mₑ": {"in the ab plane": 2.8, "along c": 2.7}, "hole_density_of_states_mass_mₑ": 9.1, "effective_density_of_valence_states_at_300_K_per_cm3": 6.9e+20, "valence_top_at": "zone-boundary point k = (0.5, 0, 0.5)", "distance_to_the_next_valence_band_eV": 0.0}, "ground_state": {"method": "r²SCAN", "program": "dft", "energy_above_hull_meV_per_atom": 6, "magnetic_order": "none"}, "notes_on_the_results": {"notes": ["HSE06 puts the valence top near k = (0.24, 0.24, 0), so the holes' masses may differ from these."]}, "run_times": {"this_property": ["r²SCAN single point with band energies, 5 runs (28 atoms, 32 k-points): from 6 s (bands at 28 k-points) to 26 s (bands at 320 k-points) on 16 vCPUs (AMD EPYC), summing to 79 s.", "BoltzTraP2, band interpolation and Boltzmann transport (28 atoms, 4 bands, 409 irreducible k-points): 4 s on 4 vCPUs (AMD EPYC).", "Together these used 21 vCPU-minutes."]}}